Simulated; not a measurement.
{"formula": "RuAsP", "space_group": "Pmn2_1", "property": "point defect", "of": {"defect": "Si on P's site"}, "method": {"name": "HSE06 supercell at one k-point, with the atoms held where r²SCAN left them after a search in PBEsol, and corrected for its size", "program": "VASP 6.6.1, with our DFT code for the band gap and the permittivities, our DFT code for the step to the valence-band top, and pydefect 0.10.1 for the correction", "known_error": "Only two deep acceptors' levels were checked, which were 0.06 and 0.13 eV deeper than measured. Any check of this hybrid's levels against measurement, here or in the notes, used r²SCAN's step from the supercell's highest filled level to the valence-band top. None was repeated with the hybrid's own step, which is used here. That step is calculated in our DFT code, and is taken to be the same in VASP."}, "notes": ["Charges from +1 to −1 were calculated, in a supercell of 48 atoms whose images lie 10.0 Å apart. There, at one mean-value k-point, away from Γ, VASP relaxed eight defect structures with PBEsol, and then, with r²SCAN, the best at each charge that the defect held. A relaxation stops, often at its first step in the second functional, once it is predicted to gain under 4 meV more in the first or 8 meV in the second, and that gain is counted. One that runs out of steps may have up to 50 meV left. The size correction (after Kumagai and Oba) uses a static permittivity of 28 to 34 by axis.", "Only the nearest neighbours are listed, so longer bonds may be left out."], "caution": "Some of these results are doubtful; see the notes after them.", "values": {"host_band_gap_eV": 1.0, "stable_charges": [0, -1], "further_charges_may_be_stable": true, "transition_levels": [{"charges": "0/-1", "above_valence_band_eV": null, "below_conduction_band_eV": null}]}, "structure": {"cell": {"a": 2.946, "b": 6.063, "c": 5.273}, "sites": [["Ru", "2a", 0, 0.236, 0], ["As", "2a", 0, 0.6229, 0.1542], ["P", "2a", 0, 0.8838, 0.8204]], "relaxed_in": "r²SCAN", "starting_structure": "a calculated one from the Open Quantum Materials Database"}, "ground_state": {"method": "r²SCAN", "program": "our DFT code", "energy_above_hull_meV_per_atom": 6, "magnetic_order": "none"}, "notes_on_the_results": {"notes": ["VASP then ran HSE06 on three of the defect's structures and on the perfect cell, with the atoms held. Those are the states that were stable in r²SCAN or might become so, and the hybrid hasn't tested any other charge. The valence-band top is the perfect cell's highest level, moved by HSE06's own step from its k-point to the true top, and the gap of 1.0 eV is HSE06's by our DFT code. The step from the perfect cell's highest filled level to the valence-band top is 0.39 eV, by two HSE06 runs in our DFT code on r²SCAN's structures: the perfect supercell at its one k-point, and the crystal's own cell on a k-mesh. Having only one k-point shifts that level, usually downwards through the exact exchange, and counting the step from it cancels that error.", "A carrier is widely spread in the hybrid. In so small a cell its exchange with itself and the size correction then make its level too deep, so that isn't settled. In our tests such acceptors came out 0.15 to 0.35 eV deeper than measured.", "A charge of +1 isn't counted, since its last carriers are probably the band's own, which only so small a cell holds near the defect.", "As the Fermi level rises through the gap, the defect's charge seems to go from +1 to 0, then −1. (+1/0) isn't settled, and came out 0.01 eV above the valence-band top and 0.99 eV below the conduction-band bottom. (0/−1) isn't settled, and came out 0.22 eV above the valence-band top and 0.78 eV below the conduction-band bottom.", "Counting from the valence-band top, the study from r²SCAN's energies, in the same gap, has (0/−1) shallow, under 0.01 eV from the valence-band top by a hydrogen-like model.", "At a charge of −1, it has 3 Ru at 2.37 to 2.43 Å and 1 As at 2.37 Å, where P had 3 Ru at 2.35 Å and 1 As at 2.37 Å. At a charge of 0, with one unpaired electron and 55% of the atoms' spin on one Ru, two As, one Si and one P, it has 3 Ru at 2.39 Å and 1 As at 2.38 Å, where P had 3 Ru at 2.35 Å and 1 As at 2.37 Å. At a charge of +1, it has 3 Ru at 2.37 Å and 1 As at 2.39 Å, where P had 3 Ru at 2.35 Å and 1 As at 2.37 Å.", "At a charge of +1 and 0 a carrier has a wide orbital, which in so small a cell gains up to 0.17 eV too much by exchange with itself, so it may be bound that much less.", "The remaining notes are on the crystal's structure and ground state.", "In r²SCAN, a gap as narrow as this crystal's is often half the real one, or less."]}, "run_times": {"this_property": ["Our DFT code, r²SCAN single point (6 atoms, 108 k-points): 7 s on 4 vCPUs (Intel Xeon).", "Our DFT code, HSE06 single point with band energies (6 atoms, 225 k-points, bands at 7 k-points): 1.9 min on 16 vCPUs (Intel Xeon).", "Our DFT code, r²SCAN single point with band energies (6 atoms, 250 k-points, bands at 4 k-points): 13 s on 4 vCPUs (Intel Xeon).", "Our DFT code, r²SCAN DFPT Γ-point phonons, permittivity and Born charges with their ground state (6 atoms, 240 k-points, further k-points of its own for the field's response): 24 s on 16 vCPUs (AMD EPYC).", "pydefect, finite-size charge corrections, 10 runs: 2 to 3 s each on 4 vCPUs (AMD EPYC), summing to 25 s.", "Our DFT code, HSE06 single point of the perfect supercell for the step to the valence-band top (48 atoms, 1 k-point): 27 s on 16 vCPUs (Intel Xeon).", "Our DFT code, HSE06 single point with band edges for the step to the valence-band top (6 atoms, 180 k-points): 40 s on 16 vCPUs (Intel Xeon).", "Its runs, timed or not, include those on the perfect crystal, and the semilocal search for the defect's structures."]}}